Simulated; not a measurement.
{"subject": "A step of wet etching: the Ge–Ge bond of GeH₂(OH)–GeH₃, attacked in water by OH⁻ with N(CH₃)₄⁺, with 3 further water molecules", "context": "The cluster is a free molecule that stands for one site of germanium, with no lattice to hold it. The etchant is met in concentrated TMAH. Clusters and etchants are crossed systematically, so this needn't be a workable etch, and one step's rate isn't a film's etch rate.", "cluster_smiles": "[OH][GeH2:1][GeH3:2]", "etchant_smiles": "[OH-:3].C[N+](C)(C)C", "numbered_atoms": "1 is the centre, 2 leaves it, and 3 or an atom like it attacks. Protons on N, O, S and halogens are free to move, so the names are of the starting forms.", "total_charge": 0, "method": {"search": "A learned potential (OrbMol-v2), with a correction for the solvent that we fitted to DFT, searched at random for the complexes, intermediates and saddles, with protons passing directly or by way of the other molecules. It kept only paths on which the named etchant breaks the named bond, though a water may bind the centre too, and which leave the cluster's other bonds whole. So an attack by another of the molecules, on another bond or on a capping group may be faster. Most of that search ran on a quicker network that we taught to copy the potential, which then refined the lowest. All structures are closed shells, so no path by way of radicals, or of the solid's own electrons and holes, was searched.", "structures_and_vibrations": "B3LYP-D4 in PySCF, in a C-PCM continuum of water with SMD's radii (but at least 2 Å for metals), then converged the lowest candidates, followed each saddle downhill to both its ends by relaxations in short steps, and gave the vibrations, by differences of its forces. Its basis is def2-SVP on H to F, and def2-TZVP on heavier atoms without the main groups' f functions, with diffuse functions on N, chalcogens and halogens. Every structure, vibration and energy here is from DFT or beyond. ", "energies": "Final energies are single points by PySCF, in the def2-TZVPD basis with density fitting, in SMD's continuum of water at 25 °C, with SMD18's radii for Br and I and at least 2 Å for each metal. Elements past Kr have def2's scalar-relativistic core potentials, and there is no other relativity, no spin–orbit coupling and no counterpoise correction. The second continuum is C-PCM, with 1.2 times the van der Waals radii (1.32 Å for H, and at least 2.4 Å for metals) and no surface tensions. The values in a vacuum are on the same structures. There most ions with two or more negative charges don't bind their last electrons, which only the basis holds in. CCSD(T) is a composite estimate of its basis limit in a vacuum, with ωB97M-V's solvation energy added: Hartree–Fock in quadruple zeta, MP2's correlation extrapolated from triple and quadruple zeta (both by PySCF), and Psi4's DLPNO-CCSD(T) less its local MP2 in triple zeta, with its normal cut-offs, but for a tight one on pairs and looser ones on triples. The bases are jun-cc-pV(n+d)Z for H, B to F and Al to Cl, cc-pwCVnZ for the d block, and aug-cc-pwCVnZ less its highest diffuse shell for the heavier p block, with core potentials from Cu on. The d block's outer cores and the heavier p block's d shells are correlated, and other cores are frozen. On 14 small reactions of ours, the local approximation was 0.014 eV (0.6% of their mean size) from canonical CCSD(T) on average, and at most 0.04 eV (3%), and bound every complex a little too weakly.", "charges_and_bond_orders": "Charges, Wiberg's bond orders (both in intrinsic atomic orbitals) and frontier levels are ωB97M-V's in SMD. Atoms are numbered by their lines in that point's own structure, and angles are in degrees.", "free_energies": "A free energy adds to each method's energy the zero-point and thermal terms of a rigid rotor and harmonic oscillator, with Grimme's free-rotor entropy for soft modes, at 1 mol/L. Each state is the lowest arrangement that was found for it, with no symmetry number or entropy of conformers, so values are for one bond. Changes of conformer and of hydrogen bonds, the moves of protons away from an intermediate's centre or within the reactants' and products' complexes, and a metal's uptake of water are all taken to be fast.", "barriers_and_rates": "The barrier is the largest rise in free energy along the path, from the separate reactants, their complex, or any intermediate that is reached before that rise's top. B3LYP-D4, with estimated thermal terms, judges which minima off the path are so reached. But where such a minimum seemed deep enough to raise the barrier, and its way in lay within about 30 kJ/mol of that top, ωB97M-V at 25 °C settles it for all methods. Every method's barrier is along the path that is lowest by ωB97M-V, which needn't be its own lowest. Rates are Eyring's, with no tunnelling or recrossing. The continuum is that of pure water at 25 °C at every temperature, which is a rough stand-in for a hot or concentrated bath, and its own entropy is counted in the energy. Bringing molecules together costs a gas's entropy here, so a barrier from the separate reactants probably grows too fast with temperature, by roughly 15 kJ/mol in 100 K, and these rates give no reliable activation energy."}, "known_errors": "These calculations missed their check against measurements, in every method. On 31 measured rates of molecules in water, ωB97M-V's barriers are 13 kJ/mol (17%) off on average, which is over a hundredfold in rate. It orders 49 of 53 clearly different pairs of molecules' rates rightly, but its differences are about as far off as the measured ones are large. Against 19 etch rates of Si, Ge and their compounds, each taken as one site's barrier, it's 27 kJ/mol (30%) off, and orders only 16 of 21 clear pairs rightly, so it doesn't predict selectivities. Its 22 activation energies are 30 kJ/mol (51%) too low on average. No molecule tested an oxidation, fluoride's attack on Si, or any bond of Si or Ge but Si–O, and nothing tested HfO₂, ZrO₂, a low-k film or any III–V compound but AlN. For bonds of Ge, ωB97M-V rightly makes SiGe slower than Si in TMAH, but with a barrier 40 kJ/mol (46%) too high. That of Ge in H₂O₂ is 57 (83%) too high, which wrongly makes it slower than Si there, though it really etches far faster. Water's own path also runs in such a bath, so a barrier above water's doesn't mean that this etchant slows the step. In our own tests, three new searches in place of the one, with an earlier and less thorough way of following them up, moved 102 barriers by 4 kJ/mol (6%) on average, 13 of them by over 10, and by at most 26. Converging and vibrating the structures again in a triple-zeta basis on every atom moved 21 smaller cases' barriers by 1.2 kJ/mol (1.4%) on average, and by at most 4. The forces leave out the grid's response. Adding it, on a finer grid, moved 34 structures' free energies by 0.3 kJ/mol on average (0.4% of a typical barrier), and by at most 3.", "separate_reactants": {"about": "The zero of every level is the cluster alone at 1 mol/L, and the etchant together with its waters at 1 mol/L, each in the continuum. That leaves out the coming together of C₄H₁₂N⁺ and OH⁻ from a dilute bath, whose free energy is +6 kJ/mol by ωB97M-V at 1 mol/L, from three waters round each.", "cluster": {"centre": "Ge2", "centre's_charge": 0.71, "centre's_neighbours": [{"atoms": "Ge2–Ge3", "group": "GeH₃, which leaves", "length_ang": 2.438, "bond_order": 0.96, "charge": 0.25}, {"atoms": "Ge2–O1", "group": "OH", "length_ang": 1.837, "bond_order": 0.73, "charge": -0.9, "hydrogen_bonds_accepted": 0, "angle_from_the_leaving_atom": 110}, {"atoms": "Ge2–H5", "group": "H", "length_ang": 1.545, "bond_order": 0.93, "charge": -0.11, "angle_from_the_leaving_atom": 113}, {"atoms": "Ge2–H6", "group": "H", "length_ang": 1.539, "bond_order": 0.95, "charge": -0.1, "angle_from_the_leaving_atom": 114}], "highest_filled_eV": -9.608, "lowest_empty_eV": 1.107}, "etchant_with_its_waters": {"molecules": "C₄H₁₂N⁺ + OH⁻ + 3 H₂O", "highest_filled_eV": -9.823}}, "mechanism": "associative: the centre takes a new group, and the bond breaks afterwards", "lowest_path_found": [{"point": "the reactants' complex", "molecules": "C₄H₁₂N⁺ + Ge₂H₅O⁻ + 4 H₂O", "free_energy_at_25_C_kJ_per_mol": {"ωB97M-V": 6.9, "PBE0-D3(BJ)": 2.1, "r²SCAN-D4": 0.9, "LC-ωPBE-D3(BJ)": 6.1, "ωB97M-V in C-PCM": 1.4}, "energy_without_thermal_terms_by_ωB97M-V_kJ_per_mol": -52.6, "centre": "Ge2", "centre's_charge": 0.68, "centre's_neighbours": [{"atoms": "Ge2–Ge3", "group": "GeH₃, which leaves", "length_ang": 2.446, "bond_order": 0.95, "charge": 0.21}, {"atoms": "Ge2–O1", "group": "O", "length_ang": 1.777, "bond_order": 0.88, "charge": -0.96, "hydrogen_bonds_accepted": 3, "angle_from_the_leaving_atom": 110}, {"atoms": "Ge2–H14", "group": "H", "length_ang": 1.553, "bond_order": 0.91, "charge": -0.14, "angle_from_the_leaving_atom": 111}, {"atoms": "Ge2–H15", "group": "H", "length_ang": 1.555, "bond_order": 0.92, "charge": -0.12, "angle_from_the_leaving_atom": 110}], "imaginary_modes_counted_as_real_per_cm": ["11i"]}, {"point": "saddle 1", "what": "Between the two ends of its descents, Ge2–O4 forms and H33 moves from O4 to O10.", "unstable_mode_per_cm": "884i", "that_mode_mostly_changes": ["O10–H33", "O4–H33"], "free_energy_at_25_C_kJ_per_mol": {"ωB97M-V": 34.0, "PBE0-D3(BJ)": 34.8, "r²SCAN-D4": 31.1, "LC-ωPBE-D3(BJ)": 36.7, "ωB97M-V in C-PCM": 25.8}, "energy_without_thermal_terms_by_ωB97M-V_kJ_per_mol": -16.2, "centre": "Ge2", "centre's_charge": 0.69, "centre's_neighbours": [{"atoms": "Ge2–Ge3", "group": "GeH₃, which leaves", "length_ang": 2.43, "bond_order": 0.97, "charge": 0.24}, {"atoms": "Ge2–O1", "group": "OH", "length_ang": 1.877, "bond_order": 0.65, "charge": -0.93, "hydrogen_bonds_accepted": 0, "angle_from_the_leaving_atom": 105}, {"atoms": "Ge2–O4", "group": "OH₂", "length_ang": 2.642, "bond_order": 0.14, "charge": -0.84, "hydrogen_bonds_accepted": 1, "angle_from_the_leaving_atom": 79}, {"atoms": "Ge2–H14", "group": "H", "length_ang": 1.541, "bond_order": 0.93, "charge": -0.11, "angle_from_the_leaving_atom": 115}, {"atoms": "Ge2–H15", "group": "H", "length_ang": 1.53, "bond_order": 0.94, "charge": -0.1, "angle_from_the_leaving_atom": 119}], "other_changing_bonds": [{"atoms": "O4–H33", "length_ang": 1.195, "bond_order": 0.45}, {"atoms": "O10–H33", "length_ang": 1.237, "bond_order": 0.42}]}, {"point": "intermediate 1", "what": "an adduct", "molecules": "C₄H₁₂N⁺ + Ge₂H₇O₂⁻ + 3 H₂O", "free_energy_at_25_C_kJ_per_mol": {"ωB97M-V": 21.4, "PBE0-D3(BJ)": 24.7, "r²SCAN-D4": 23.4, "LC-ωPBE-D3(BJ)": 24.6, "ωB97M-V in C-PCM": 19.1}, "energy_without_thermal_terms_by_ωB97M-V_kJ_per_mol": -39.8, "centre": "Ge2", "centre's_charge": 0.69, "centre's_neighbours": [{"atoms": "Ge2–Ge3", "group": "GeH₃, which leaves", "length_ang": 2.438, "bond_order": 0.95, "charge": 0.21}, {"atoms": "Ge2–O1", "group": "OH", "length_ang": 2.02, "bond_order": 0.46, "charge": -0.93, "hydrogen_bonds_accepted": 1, "angle_from_the_leaving_atom": 94}, {"atoms": "Ge2–O4", "group": "OH", "length_ang": 2.101, "bond_order": 0.39, "charge": -0.86, "hydrogen_bonds_accepted": 2, "angle_from_the_leaving_atom": 91}, {"atoms": "Ge2–H14", "group": "H", "length_ang": 1.544, "bond_order": 0.93, "charge": -0.12, "angle_from_the_leaving_atom": 119}, {"atoms": "Ge2–H15", "group": "H", "length_ang": 1.534, "bond_order": 0.92, "charge": -0.12, "angle_from_the_leaving_atom": 122}]}, {"point": "saddle 2", "what": "Between the two ends of its descents, Ge2–Ge3 breaks.", "unstable_mode_per_cm": "56i", "that_mode_mostly_changes": ["Ge2–Ge3"], "free_energy_at_25_C_kJ_per_mol": {"ωB97M-V": 57.5, "PBE0-D3(BJ)": 63.2, "r²SCAN-D4": 64.4, "LC-ωPBE-D3(BJ)": 75.9, "ωB97M-V in C-PCM": 41.3}, "energy_without_thermal_terms_by_ωB97M-V_kJ_per_mol": 0.4, "centre": "Ge2", "centre's_charge": 1.1, "centre's_neighbours": [{"atoms": "Ge2–Ge3", "group": "GeH₃, which leaves", "length_ang": 3.276, "bond_order": 0.23, "charge": -0.36}, {"atoms": "Ge2–O1", "group": "OH", "length_ang": 1.824, "bond_order": 0.7, "charge": -0.84, "hydrogen_bonds_accepted": 1, "angle_from_the_leaving_atom": 79}, {"atoms": "Ge2–O12", "group": "OH", "length_ang": 1.85, "bond_order": 0.67, "charge": -0.86, "hydrogen_bonds_accepted": 1, "angle_from_the_leaving_atom": 172}, {"atoms": "Ge2–H14", "group": "H", "length_ang": 1.529, "bond_order": 0.9, "charge": -0.1, "angle_from_the_leaving_atom": 83}, {"atoms": "Ge2–H15", "group": "H", "length_ang": 1.525, "bond_order": 0.9, "charge": -0.11, "angle_from_the_leaving_atom": 77}], "other_imaginary_modes_counted_as_real_per_cm": ["2i"]}, {"point": "intermediate 2", "what": "an intermediate with the bond broken and a new group on the centre", "molecules": "C₄H₁₂N⁺ + GeH₄O₂ + GeH₃⁻ + 3 H₂O", "free_energy_at_25_C_kJ_per_mol": {"ωB97M-V": 44.4, "PBE0-D3(BJ)": 49.7, "r²SCAN-D4": 47.2, "LC-ωPBE-D3(BJ)": 63.4, "ωB97M-V in C-PCM": 26.6}, "energy_without_thermal_terms_by_ωB97M-V_kJ_per_mol": -15.0, "centre": "Ge2", "centre's_charge": 1.16, "centre's_neighbours": [{"atoms": "Ge2–Ge3", "group": "GeH₃, which leaves", "length_ang": 4.35, "bond_order": 0, "charge": -0.41}, {"atoms": "Ge2–O1", "group": "OH", "length_ang": 1.811, "bond_order": 0.74, "charge": -0.85, "hydrogen_bonds_accepted": 1, "angle_from_the_leaving_atom": 46}, {"atoms": "Ge2–O4", "group": "OH", "length_ang": 1.798, "bond_order": 0.78, "charge": -0.91, "hydrogen_bonds_accepted": 0, "angle_from_the_leaving_atom": 88}, {"atoms": "Ge2–H14", "group": "H", "length_ang": 1.53, "bond_order": 0.92, "charge": -0.11, "angle_from_the_leaving_atom": 76}, {"atoms": "Ge2–H15", "group": "H", "length_ang": 1.532, "bond_order": 0.92, "charge": -0.11, "angle_from_the_leaving_atom": 150}], "imaginary_modes_counted_as_real_per_cm": ["23i"]}, {"point": "saddle 3", "what": "Between the two ends of its descents, H13 moves from O1 to Ge3.", "unstable_mode_per_cm": "1378i", "that_mode_mostly_changes": ["O1–H13", "Ge3–H13"], "free_energy_at_25_C_kJ_per_mol": {"ωB97M-V": 69.6, "PBE0-D3(BJ)": 66.9, "r²SCAN-D4": 56.5, "LC-ωPBE-D3(BJ)": 77.2, "ωB97M-V in C-PCM": 53.2}, "energy_without_thermal_terms_by_ωB97M-V_kJ_per_mol": 26.2, "centre": "Ge2", "centre's_charge": 1.13, "centre's_neighbours": [{"atoms": "Ge2–Ge3", "group": "GeH₄, which leaves", "length_ang": 4.222, "bond_order": 0, "charge": -0.07}, {"atoms": "Ge2–O1", "group": "O", "length_ang": 1.778, "bond_order": 0.83, "charge": -0.91, "hydrogen_bonds_accepted": 3, "angle_from_the_leaving_atom": 41}, {"atoms": "Ge2–O4", "group": "OH", "length_ang": 1.814, "bond_order": 0.75, "charge": -0.92, "hydrogen_bonds_accepted": 0, "angle_from_the_leaving_atom": 117}, {"atoms": "Ge2–H14", "group": "H", "length_ang": 1.537, "bond_order": 0.91, "charge": -0.13, "angle_from_the_leaving_atom": 71}, {"atoms": "Ge2–H15", "group": "H", "length_ang": 1.543, "bond_order": 0.89, "charge": -0.14, "angle_from_the_leaving_atom": 132}], "other_changing_bonds": [{"atoms": "O1–H13", "length_ang": 1.312, "bond_order": 0.33}, {"atoms": "Ge3–H13", "length_ang": 1.786, "bond_order": 0.62}]}, {"point": "the products' complex", "molecules": "C₄H₁₂N⁺ + GeH₃O₂⁻ + GeH₄ + 3 H₂O", "free_energy_at_25_C_kJ_per_mol": {"ωB97M-V": 6.2, "PBE0-D3(BJ)": 15.8, "r²SCAN-D4": 7.4, "LC-ωPBE-D3(BJ)": 9.3, "ωB97M-V in C-PCM": 9.4}, "energy_without_thermal_terms_by_ωB97M-V_kJ_per_mol": -49.5, "centre": "Ge2", "centre's_charge": 1.12, "centre's_neighbours": [{"atoms": "Ge2–Ge3", "group": "GeH₄, which leaves", "length_ang": 4.378, "bond_order": 0, "charge": 0.39}, {"atoms": "Ge2–O1", "group": "OH", "length_ang": 1.848, "bond_order": 0.67, "charge": -0.86, "hydrogen_bonds_accepted": 1}, {"atoms": "Ge2–O4", "group": "O", "length_ang": 1.745, "bond_order": 0.97, "charge": -1.03, "hydrogen_bonds_accepted": 2}, {"atoms": "Ge2–H14", "group": "H", "length_ang": 1.545, "bond_order": 0.89, "charge": -0.14}, {"atoms": "Ge2–H15", "group": "H", "length_ang": 1.543, "bond_order": 0.89, "charge": -0.14}]}], "barrier": {"at_25_C_kJ_per_mol": {"ωB97M-V": 69.6, "PBE0-D3(BJ)": 66.9, "r²SCAN-D4": 64.4, "LC-ωPBE-D3(BJ)": 77.2, "ωB97M-V in C-PCM": 53.2}, "range_over_the_methods_kJ_per_mol": 24.0, "that_range_as_percent_of_ωB97M-V's_barrier": 34, "by_ωB97M-V_it_runs": "from the separate reactants to saddle 3", "its_parts_by_ωB97M-V_kJ_per_mol": {"energy_in_a_vacuum": -84.3, "the_continuum": 110.5, "zero_point_energy": -6.5, "thermal_enthalpy": 1.4, "minus_T_times_entropy": 48.6}, "the_same_rise_by_the_structures'_B3LYP-D4_kJ_per_mol": 73.1}, "rates": [{"celsius": 25, "barrier_by_ωB97M-V_kJ_per_mol": 69.6, "log10_of_the_rate_per_second_with_1_mol_per_L_of_etchant_with_its_parts_together": {"ωB97M-V": 0.6, "PBE0-D3(BJ)": 1.1, "r²SCAN-D4": 1.5, "LC-ωPBE-D3(BJ)": -0.7, "ωB97M-V in C-PCM": 3.5}}, {"celsius": 80, "barrier_by_ωB97M-V_kJ_per_mol": 79.4, "log10_of_the_rate_per_second_with_1_mol_per_L_of_etchant_with_its_parts_together": {"ωB97M-V": 1.1, "PBE0-D3(BJ)": 1.5, "r²SCAN-D4": 1.9, "LC-ωPBE-D3(BJ)": 0.0, "ωB97M-V in C-PCM": 3.6}}], "net_reaction": {"about": "That bond's reaction with the neutral reagent, between separate molecules in the continuum with no explicit water, each at 1 mol/L but for water, which is pure. Against eight measured equilibria, ωB97M-V's net reactions are 28 kJ/mol (109%) too favourable for the four in which HF replaces a borate's OH, and 6 (47%) off on average for the rest.", "smiles": "O + [OH][GeH2][GeH3] >> [GeH4] + [OH][GeH2][OH]", "free_energy_at_25_C_kJ_per_mol": {"ωB97M-V": -19.7, "PBE0-D3(BJ)": -7.9, "r²SCAN-D4": -18.2, "LC-ωPBE-D3(BJ)": -16.3, "CCSD(T)": -14.8, "ωB97M-V in C-PCM": -21.2}, "energy_without_thermal_terms_by_ωB97M-V_kJ_per_mol": -4.1}, "starts_in_the_search": 8987, "series": ["Ge–GeH₃, with H or OH on the centre, in which what changes is the number of OH groups on the centre", "MH₂(OH)–M′H₃, in which what changes is the elements M and M′", "GeH₂(OH)–GeH₃ with each etchant"], "structures_ang": {"the separate cluster": ["O 1.021 1.671 0.957", "Ge -0.526 0.808 0.470", "Ge 0.019 -1.160 -0.861", "H 1.632 1.067 1.407", "H -1.287 0.465 1.771", "H -1.271 1.908 -0.305", "H 0.928 -2.103 -0.048", "H -1.270 -1.915 -1.242", "H 0.755 -0.741 -2.148"], "the reactants' complex": ["O 2.346 -0.027 -0.221", "Ge 1.998 -1.629 0.466", "Ge 0.881 -3.038 -1.193", "O 1.656 2.131 1.035", "C -1.688 0.577 2.003", "N -2.255 0.068 0.712", "C -2.265 -1.431 0.729", "C -1.413 0.553 -0.430", "C -3.657 0.573 0.548", "O 0.982 3.167 -1.490", "O 4.857 0.616 -0.566", "O 1.394 0.596 -2.543", "H 1.903 1.245 0.595", "H 1.109 -1.468 1.729", "H 3.328 -2.299 0.911", "H 1.864 -3.452 -2.313", "H -0.304 -2.312 -1.862", "H 0.333 -4.337 -0.557", "H 0.850 1.948 1.538", "H -2.320 0.222 2.825", "H -0.668 0.190 2.110", "H -1.681 1.673 1.971", "H -2.671 -1.788 -0.224", "H -1.236 -1.783 0.861", "H -2.893 -1.765 1.564", "H -0.390 0.192 -0.289", "H -1.830 0.159 -1.363", "H -1.429 1.648 -0.433", "H -3.633 1.669 0.542", "H -4.259 0.207 1.387", "H -4.053 0.195 -0.402", "H 1.105 2.320 -1.976", "H 1.188 2.915 -0.561", "H 5.050 1.271 0.120", "H 3.891 0.356 -0.411", "H 1.778 0.299 -1.645", "H 2.132 0.537 -3.167"], "saddle 1": ["O 0.331 -2.884 -2.870", "Ge -0.837 -1.514 -2.338", "Ge -0.028 0.480 -3.466", "O -2.470 0.305 -1.337", "C 2.414 -1.257 0.443", "N 1.764 -0.289 1.386", "C 2.787 0.231 2.350", "C 0.670 -0.982 2.141", "C 1.182 0.853 0.608", "O -1.783 2.410 -0.337", "O -3.029 -0.716 1.113", "O -2.062 1.738 2.194", "H 0.384 -2.940 -3.836", "H -2.211 -2.026 -2.812", "H -0.620 -1.639 -0.828", "H 1.091 0.114 -4.470", "H -1.171 1.154 -4.254", "H 0.545 1.507 -2.473", "H -3.200 0.464 -1.952", "H 2.830 -2.085 1.029", "H 1.654 -1.625 -0.255", "H 3.210 -0.733 -0.099", "H 3.200 -0.616 2.910", "H 2.296 0.937 3.030", "H 3.576 0.735 1.780", "H -0.071 -1.348 1.421", "H 0.209 -0.260 2.825", "H 1.108 -1.817 2.701", "H 0.723 1.555 1.312", "H 0.428 0.457 -0.079", "H 1.989 1.340 0.049", "H -2.394 3.105 -0.618", "H -2.151 1.365 -0.887", "H -2.886 -0.419 0.175", "H -2.733 0.065 1.628", "H -1.972 2.063 1.239", "H -2.773 2.272 2.576"], "intermediate 1": ["O 0.256 -1.807 -3.014", "Ge -1.286 -0.923 -2.054", "Ge -0.842 1.288 -2.981", "O -2.817 -0.132 -0.851", "C 1.950 -1.226 1.202", "N 1.364 0.020 1.794", "C 2.203 0.465 2.953", "C -0.033 -0.258 2.264", "C 1.334 1.100 0.754", "O -2.167 2.117 0.413", "O -3.395 -1.737 1.178", "O 2.472 -0.449 -2.429", "H 0.127 -1.755 -3.973", "H -2.328 -1.824 -2.750", "H -0.653 -1.381 -0.733", "H -0.085 1.208 -4.328", "H -2.152 2.074 -3.228", "H 0.021 2.143 -2.025", "H -3.592 0.074 -1.394", "H 1.965 -2.004 1.975", "H 1.325 -1.536 0.357", "H 2.968 -1.004 0.861", "H 2.212 -0.335 3.703", "H 1.762 1.377 3.372", "H 3.219 0.663 2.592", "H -0.633 -0.575 1.405", "H -0.444 0.661 2.696", "H 0.007 -1.053 3.019", "H 0.904 2.003 1.202", "H 0.715 0.760 -0.083", "H 2.360 1.289 0.419", "H -1.303 2.370 0.056", "H -2.399 1.271 -0.074", "H -3.200 -1.118 0.411", "H -3.626 -1.152 1.914", "H 1.636 -0.956 -2.657", "H 2.155 0.341 -1.967"], "saddle 2": ["O 0.714 -1.957 1.123", "Ge 0.242 -2.944 -0.337", "Ge 2.947 -1.475 -1.457", "O -0.729 -0.713 3.058", "C 1.308 2.583 -1.410", "N 0.326 2.032 -0.422", "C -0.390 0.864 -1.032", "C -0.668 3.092 -0.056", "C 1.056 1.585 0.809", "O -2.987 0.291 1.757", "O -3.450 -1.814 -0.035", "O -1.379 -3.538 0.327", "H 1.554 -1.511 0.913", "H 1.097 -4.202 -0.501", "H -0.270 -2.176 -1.551", "H 4.144 -2.363 -2.042", "H 2.592 -0.769 -2.847", "H 3.889 -0.289 -0.938", "H -0.218 -1.194 2.359", "H 1.822 3.436 -0.951", "H 0.760 2.903 -2.304", "H 2.026 1.795 -1.664", "H 0.354 0.107 -1.301", "H -1.093 0.460 -0.296", "H -0.924 1.212 -1.924", "H -1.190 3.409 -0.966", "H -1.378 2.669 0.664", "H -0.128 3.937 0.389", "H 0.327 1.184 1.521", "H 1.575 2.450 1.237", "H 1.775 0.809 0.523", "H -2.197 -0.038 2.242", "H -3.169 -0.415 1.098", "H -3.367 -1.550 -0.964", "H -2.707 -2.455 0.112", "H -0.968 -1.392 3.706", "H -1.297 -4.025 1.163"], "intermediate 2": ["O 1.193 2.603 -0.264", "Ge 2.859 1.938 -0.016", "Ge -0.509 2.640 2.645", "O 2.745 0.192 0.398", "C -1.003 -2.652 -0.191", "N -1.254 -1.423 0.629", "C -2.670 -1.424 1.118", "C -1.018 -0.206 -0.214", "C -0.321 -1.406 1.803", "O -0.199 2.058 -2.506", "O 2.321 -1.436 -1.761", "O 0.428 -0.418 -3.437", "H 0.671 2.652 0.591", "H 3.498 2.600 1.207", "H 3.547 2.128 -1.372", "H 0.079 1.705 3.806", "H -0.837 3.867 3.624", "H -1.982 2.014 2.725", "H 2.580 -0.375 -0.398", "H -1.178 -3.533 0.437", "H -1.692 -2.647 -1.044", "H 0.036 -2.630 -0.541", "H -2.831 -0.517 1.714", "H -2.826 -2.319 1.733", "H -3.338 -1.435 0.249", "H -1.197 0.684 0.399", "H 0.020 -0.220 -0.561", "H -1.706 -0.235 -1.067", "H -0.516 -0.501 2.389", "H 0.708 -1.401 1.429", "H -0.507 -2.302 2.407", "H 0.309 2.266 -1.678", "H 0.022 2.769 -3.125", "H 3.128 -1.513 -2.291", "H 1.639 -1.071 -2.382", "H 0.187 0.487 -3.109", "H -0.384 -0.940 -3.346"], "saddle 3": ["O 0.875 -0.603 -1.964", "Ge 0.895 -2.276 -1.363", "Ge 2.759 1.431 -0.583", "O -0.640 -2.631 -0.464", "C 0.392 -0.488 2.263", "N -0.600 0.636 2.243", "C -1.722 0.329 3.187", "C -1.144 0.799 0.855", "C 0.077 1.905 2.666", "O -2.883 -1.722 -1.842", "O -1.467 0.495 -2.528", "O 1.545 -0.266 -4.544", "H 1.666 0.239 -1.341", "H 1.995 -2.470 -0.306", "H 0.991 -3.243 -2.560", "H 4.019 1.871 -1.419", "H 2.156 2.833 -0.209", "H 3.440 1.039 0.779", "H -1.441 -2.382 -0.984", "H 1.197 -0.254 1.558", "H 0.788 -0.583 3.280", "H -0.120 -1.408 1.961", "H -2.435 1.161 3.164", "H -1.306 0.210 4.195", "H -2.206 -0.599 2.861", "H -0.312 1.021 0.180", "H -1.630 -0.137 0.559", "H -1.867 1.623 0.859", "H -0.660 2.717 2.643", "H 0.894 2.113 1.966", "H 0.467 1.770 3.681", "H -2.445 -0.896 -2.173", "H -3.095 -2.232 -2.638", "H -1.448 0.699 -3.475", "H -0.567 0.096 -2.327", "H 1.328 -0.415 -3.581", "H 2.504 -0.381 -4.600"], "the products' complex": ["O -1.244 -2.057 -1.938", "Ge -0.519 -3.277 -0.754", "Ge 2.484 -0.594 -2.472", "O -0.466 -2.607 0.857", "C -0.445 0.951 -0.267", "N 0.173 1.989 0.620", "C -0.068 1.624 2.055", "C 1.648 2.053 0.362", "C -0.443 3.324 0.334", "O -3.544 -0.963 -0.801", "O 1.790 -1.761 1.852", "O -2.505 -1.309 1.771", "H -0.604 -1.365 -2.172", "H 0.890 -3.607 -1.295", "H -1.523 -4.441 -0.889", "H 1.055 -0.390 -3.004", "H 3.203 -1.644 -3.339", "H 3.245 0.741 -2.544", "H 0.924 -2.083 1.430", "H -1.522 0.921 -0.072", "H 0.007 -0.019 -0.038", "H -0.252 1.224 -1.311", "H 0.392 2.391 2.690", "H -1.150 1.583 2.225", "H 0.386 0.645 2.245", "H 1.805 2.310 -0.692", "H 2.082 1.071 0.579", "H 2.084 2.818 1.014", "H 0.022 4.070 0.989", "H -0.261 3.573 -0.719", "H -1.519 3.260 0.531", "H -3.278 -1.047 0.144", "H -2.760 -1.317 -1.279", "H 2.201 -1.208 1.173", "H 2.428 -1.080 -1.017", "H -3.012 -1.931 2.312", "H -1.708 -1.847 1.420"]}, "run_times": ["search by a learned potential (OrbMol-v2) plus a model of solvation (37 atoms): 1,010 s on 32 vCPUs (Intel Xeon).", "convergence of saddles, with the descents to their ends, by B3LYP-D4 in C-PCM water, in PySCF, 4 runs (37 atoms): 1,206 to 3,269 s each on 16 vCPUs (AMD EPYC, Intel Xeon).", "relaxation of the lowest candidates by B3LYP-D4 in C-PCM water, in PySCF, 4 runs (37 atoms): 827 to 1,004 s each on 16 vCPUs (AMD EPYC).", "vibrations by B3LYP-D4 in C-PCM water, in PySCF, 7 runs (37 atoms): 1,258 to 1,744 s each on 32 vCPUs (AMD EPYC).", "def2-TZVPD single points in PySCF, in four functionals in SMD water, and in ωB97M-V also in C-PCM and a vacuum, 9 runs (37 atoms): 1,022 to 1,722 s each on 8 vCPUs (AMD EPYC, Intel Xeon).", "search by a learned potential (OrbMol-v2) plus a model of solvation, 4 runs (3 to 9 atoms): 10 to 135 s each on 4 vCPUs (AMD EPYC).", "relaxation of the lowest candidates by B3LYP-D4 in C-PCM water, in PySCF, 4 runs (3 to 9 atoms): 17 to 42 s each on 4 vCPUs (AMD EPYC).", "vibrations by B3LYP-D4 in C-PCM water, in PySCF, 4 runs (3 to 9 atoms): 7 to 104 s each on 4 vCPUs (AMD EPYC).", "search by a learned potential (OrbMol-v2) plus a model of solvation (28 atoms): 2,044 s on 16 vCPUs (AMD EPYC).", "relaxation of the lowest candidates by B3LYP-D4 in C-PCM water, in PySCF (28 atoms): 419 s on 8 vCPUs (AMD EPYC).", "vibrations by B3LYP-D4 in C-PCM water, in PySCF (28 atoms): 659 s on 16 vCPUs (AMD EPYC).", "def2-TZVPD single points in PySCF, in four functionals in SMD water, and in ωB97M-V also in C-PCM and a vacuum, 5 runs (3 to 28 atoms): 18 to 758 s each on 4 vCPUs (AMD EPYC)."]}